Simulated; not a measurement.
{"formula": "Cd12Ge17B8O58", "space_group": "P-4", "property": "the band gap in LAK, TASK, mTASK or HLE17, semilocal stand-ins for a hybrid", "method": {"name": "a meta-GGA made for gaps, starting from the crystal as relaxed in r²SCAN", "program": "VASP 6.6.1", "settings": {"functional": "TASK"}, "run_in": "TASK", "in_general": "Each meta-GGA is self-consistent on the ground state's structure and magnetic order, without spin–orbit coupling. Against measured gaps, our mean signed errors for s–p semiconductors and for insulators over 4.5 eV were: TASK +0.1 and −0.5 eV, mTASK +0.4 and +0.5, LAK −0.2 and −2.4, HLE17 −0.3 and −1.7, and r²SCAN −0.6 and −2.5. All were low for oxides with empty d shells, and TASK averaged −0.7 in oxides and fluorides. VASP gives the levels, and our own scripts find the band edges. Any check in GPAW calls Libxc through a wrapper of our own for LAK and HLE17, and makes some of its PAW files afresh."}, "structure": {"cell": {"a": 14.967, "c": 4.707}, "sites": [["Cd", "4h", 0.0108, 0.3244, 0.4862], ["Cd", "4h", 0.1067, 0.8536, 0.4889], ["Cd", "4h", 0.2459, 0.6387, 0.4981], ["Ge", "1a", 0, 0, 0], ["Ge", "4h", 0.1042, 0.514, 0.9999], ["Ge", "4h", 0.1916, 0.2832, 0.0001], ["Ge", "4h", 0.2166, 0.4228, 0.4982], ["Ge", "4h", 0.3553, 0.463, 0.9926], ["B", "4h", 0.0272, 0.185, 0.9605], ["B", "4h", 0.1185, 0.708, 0.9735], ["O", "2g", 0, 0.5, 0.1769], ["O", "4h", 0.0219, 0.0952, 0.7983], ["O", "4h", 0.0343, 0.1784, 0.2562], ["O", "4h", 0.0506, 0.7666, 0.848], ["O", "4h", 0.1019, 0.6183, 0.8302], ["O", "4h", 0.1066, 0.2278, 0.8145], ["O", "4h", 0.1128, 0.433, 0.731], ["O", "4h", 0.1216, 0.7068, 0.273], ["O", "4h", 0.1429, 0.3493, 0.2668], ["O", "4h", 0.1859, 0.52, 0.2682], ["O", "4h", 0.2053, 0.7382, 0.835], ["O", "4h", 0.2568, 0.3291, 0.7271], ["O", "4h", 0.2813, 0.5033, 0.7277], ["O", "4h", 0.3127, 0.3943, 0.2622], ["O", "4h", 0.3993, 0.5585, 0.1639]], "relaxed_in": "r²SCAN", "starting_structure": "a measured one from the Crystallography Open Database"}, "values": {"band_gap_in_TASK_in_eV": 3.72, "excess_of_the_least_direct_gap_over_the_band_gap_in_TASK_in_eV": 0.2}, "notes_on_the_results": {"notes": ["Band gap in TASK, by VASP, on the structure that r²SCAN gave: 3.72 eV, indirect, from R to Γ. The least direct gap is 3.93 eV, at Γ.", "Band gap in r²SCAN itself, by our DFT code in the ground state: 2.70 eV, indirect, from R to Γ."]}, "run_times": {"this_calculation": ["VASP, TASK ground state and band-edge search (95 atoms, 12 k-points): 3.9 h on 60 vCPUs (AMD EPYC)."]}}